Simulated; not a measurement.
{"material": "amorphous Zr₆₅Al₃₅ oxynitride with 40% N", "family": "amorphous high-κ oxides", "design": {"base": "Zr", "second": "Al", "second_percent": 35, "third": null, "third_percent": 0, "fourth": null, "fourth_percent": 0, "nitrogen": 40}, "nominal_atomic_percent": {"Al": 13.88, "N": 24.13, "O": 36.2, "Zr": 25.79}, "method": "One cell of this glass, which learned potentials quenched from the melt and DFT then relaxed. One cell's values scatter about the glass's. Springs kept the hot anions from pairing. So fast a quench leaves more disorder than a real glass has, and the composition may really crystallise or unmix. VASP then calculated the cells in r²SCAN+rVV10 at one k-point, without spin. A cell counts as relaxed if no force is over 0.15 eV/Å. A learned potential proposes how the ions follow a strain or a field, and directions in which it slides are pinned. That can leave one cell's modulus a fifth too high. The moduli are Voigt's averages, an upper bound. Neighbours are counted within 1.32 times the cation's usual distance to its three nearest anions, and their means are over the cations. The mean bond length averages each kind of bond's median. The formation energy is from the elements' crystals and molecules, whose runs had their own cutoff and k-meshes, with no correction. The electrons' responses are plain r²SCAN's. The spectrum is of independent electrons on a finer mesh, with the empty bands raised by HSE06's shift. Tauc's line is fitted where α is 30,000 to 200,000 per cm, and no gap is given where it ends well below the cells' lowest transitions. The index is at 633 nm, from ε∞ in a finite field, with that spectrum's dispersion.", "check_against_measurements": {"summary": "Against measurements on dense films and bulk glasses of oxides and oxynitrides, this method's mean error, and its root-mean-square error in a change, were: density 1% low and 5% (45 cases); Young's modulus 18% low and 21% (29 cases); index 1% high and 3% (34 cases); dielectric constant κ 3% low and 37% (76 cases); Tauc gap 13% low and 23% (31 cases, and 1 with no value). Over amorphous materials of all sorts, they were 1% high and 2% for 50 bond lengths, and 1% high and 13% for 53 coordination numbers. No formation energy or thermal conductivity was compared.", "properties": {"density": {"bar": "met", "least_change_taken_as_resolved": "12%"}, "Young's modulus": {"bar": "missed, with an error in a change of 21% (23% among films), against a bar of 11% and 64% for predicting no change", "least_change_taken_as_resolved": "26%"}, "refractive index": {"bar": "missed, with an error in a change of 4.1% among films, against a bar of 3.5% and 19% for predicting no change", "least_change_taken_as_resolved": "7%"}, "dielectric constant κ": {"bar": "missed, with an error in a change of 37% (45% among films), against a bar of 15% and 90% for predicting no change", "least_change_taken_as_resolved": "57%"}, "Tauc gap": {"bar": "missed, with an error in a change of 23%, against a bar of 9% and 39% for predicting no change", "least_change_taken_as_resolved": "26%"}, "mean bond length": {"bar": "missed, with an error in a change of 2.7% among films, against a bar of 2% and 22% for predicting no change", "least_change_taken_as_resolved": "4%"}, "mean coordination number": {"bar": "missed, with an error in a change of 13% (15% among films), against a bar of 10% and 69% for predicting no change", "least_change_taken_as_resolved": "17%"}}}, "known_limit": "In the comparison with measurements, five of nine films with much La or Zr had a calculated κ of 1.6 to 1.8 times the measured one, though two of LaLuO₃ had a third too little. So a rise in κ that comes from adding either may not be real.", "atoms_in_the_cell": {"Al": 13, "N": 23, "O": 35, "Zr": 25}, "density_g_per_cm3": 4.922, "youngs_modulus_gpa": 164.222, "mean_coordination": 5.474, "mean_bond_length_angstrom": 2.07, "formation_energy_ev_per_atom": -2.688, "bulk_modulus_gpa": 145.34, "shear_modulus_gpa": 62.6, "failures": [], "structure_from_the_learned_potential": {"cubic_cell_side_angstrom": 10.591, "positions_angstrom": {"Al": [[5.179, 5.723, 6.009], [3.013, 1.982, 3.492], [5.501, 7.794, 3.556], [9.832, 3.56, 10.241], [8.698, 8.291, 4.859], [3.626, 8.171, 0.998], [2.198, 2.869, 9.009], [7.785, 4.079, 5.569], [1.937, 1.131, 6.546], [5.976, 5.916, 1.224], [6.077, 10.227, 5.387], [8.638, 5.874, 10.279], [0.385, 2.688, 3.011]], "N": [[1.221, 7.371, 8.1], [5.185, 9.611, 3.786], [4.765, 7.089, 1.991], [10.265, 9.492, 8.647], [9.594, 7.872, 6.436], [7.795, 9.783, 5.811], [1.655, 5.966, 2.85], [9.705, 7.077, 3.627], [10.372, 5.433, 9.936], [2.327, 6.996, 0.113], [1.771, 8.449, 4.924], [5.726, 4.236, 2.014], [3.646, 3.608, 4.138], [5.985, 4.063, 5.805], [10.199, 4.042, 1.939], [7.995, 4.181, 3.743], [8.361, 6.884, 8.733], [3.073, 2.634, 7.026], [8.989, 1.665, 0.349], [7.555, 6.701, 0.866], [0.634, 3.494, 4.714], [0.091, 0.8, 6.049], [4.589, 9.796, 0.503]], "O": [[5.89, 3.389, 8.76], [2.532, 9.777, 9.645], [7.729, 9.836, 1.531], [8.249, 0.472, 8.53], [6.477, 8.948, 8.834], [1.664, 1.692, 2.391], [2.981, 4.413, 9.402], [1.074, 1.771, 8.105], [0.93, 4.516, 7.331], [3.134, 4.196, 1.324], [4.184, 1.371, 2.318], [8.387, 2.418, 5.917], [6.251, 6.624, 6.981], [9.277, 2.89, 8.59], [7.242, 7.766, 3.841], [0.932, 3.038, 10.301], [3.57, 5.573, 6.764], [4.717, 6.518, 4.516], [3.382, 1.923, 10.065], [5.619, 1.388, 5.366], [2.345, 9.136, 1.916], [6.14, 1.917, 0.456], [8.08, 4.112, 10.573], [9.464, 9.648, 3.636], [5.593, 0.903, 8.281], [5.321, 5.545, 10.176], [2.59, 10.148, 7.062], [9.554, 1.629, 3.088], [10.248, 8.532, 1.265], [0.625, 0.112, 0.347], [9.191, 4.901, 6.223], [4.915, 9.446, 6.497], [6.94, 1.654, 2.981], [4.266, 7.72, 8.708], [2.7, 0.895, 4.841]], "Zr": [[0.769, 8.899, 6.793], [2.77, 0.447, 0.787], [5.119, 2.479, 7.047], [10.053, 6.168, 7.73], [9.593, 0.134, 1.662], [0.955, 8.571, 10.092], [8.057, 3.141, 1.918], [5.767, 3.106, 3.87], [2.417, 4.158, 5.834], [1.001, 7.901, 3.116], [3.645, 5.394, 2.9], [3.401, 9.611, 5.092], [4.489, 9.778, 8.631], [9.035, 0.671, 4.969], [2.855, 6.312, 8.704], [4.72, 3.552, 0.096], [6.264, 6.935, 8.875], [10.251, 2.949, 6.705], [5.803, 0.115, 1.915], [9.941, 5.068, 3.79], [8.433, 7.932, 2.125], [7.287, 2.011, 9.413], [10.178, 0.869, 9.239], [1.345, 5.079, 0.763], [8.328, 9.061, 7.847]]}}, "structure_relaxed_by_dft": {"cubic_cell_side_angstrom": 10.583, "positions_angstrom": {"Al": [[5.186, 5.742, 6.017], [3.006, 1.994, 3.478], [5.503, 7.78, 3.562], [9.819, 3.544, 10.241], [8.701, 8.295, 4.861], [3.634, 8.171, 0.994], [2.198, 2.849, 8.976], [7.778, 4.101, 5.571], [1.927, 1.128, 6.518], [5.977, 5.905, 1.221], [6.076, 10.221, 5.404], [8.64, 5.869, 10.27], [0.369, 2.694, 3.012]], "N": [[1.224, 7.343, 8.108], [5.192, 9.603, 3.787], [4.775, 7.089, 1.988], [10.277, 9.487, 8.65], [9.603, 7.872, 6.435], [7.797, 9.766, 5.814], [1.664, 5.944, 2.848], [9.719, 7.082, 3.64], [10.37, 5.417, 9.922], [2.334, 6.985, 0.123], [1.794, 8.406, 4.925], [5.731, 4.218, 1.995], [3.664, 3.607, 4.138], [5.984, 4.078, 5.821], [10.178, 4.041, 1.921], [7.968, 4.177, 3.737], [8.368, 6.898, 8.744], [3.048, 2.629, 7.014], [8.97, 1.666, 0.352], [7.57, 6.656, 0.892], [0.642, 3.506, 4.708], [0.08, 0.844, 6.004], [4.59, 9.795, 0.487]], "O": [[5.878, 3.403, 8.752], [2.53, 9.766, 9.647], [7.706, 9.819, 1.539], [8.258, 0.471, 8.514], [6.484, 8.947, 8.855], [1.651, 1.712, 2.379], [2.961, 4.395, 9.405], [1.067, 1.752, 8.08], [0.936, 4.509, 7.316], [3.121, 4.166, 1.33], [4.159, 1.356, 2.302], [8.374, 2.441, 5.917], [6.27, 6.65, 6.97], [9.27, 2.884, 8.583], [7.243, 7.745, 3.844], [0.922, 3.003, 10.271], [3.591, 5.567, 6.781], [4.717, 6.497, 4.509], [3.377, 1.909, 10.036], [5.622, 1.391, 5.373], [2.337, 9.135, 1.897], [6.141, 1.928, 0.456], [8.074, 4.117, 10.547], [9.45, 9.644, 3.634], [5.594, 0.918, 8.278], [5.301, 5.555, 10.176], [2.563, 10.14, 7.033], [9.543, 1.633, 3.078], [10.227, 8.502, 1.263], [0.615, 0.103, 0.362], [9.195, 4.917, 6.191], [4.91, 9.456, 6.508], [6.935, 1.661, 2.97], [4.27, 7.723, 8.714], [2.687, 0.901, 4.82]], "Zr": [[0.799, 8.853, 6.807], [2.743, 0.464, 0.794], [5.105, 2.498, 7.042], [10.046, 6.152, 7.727], [9.569, 0.133, 1.674], [0.954, 8.563, 10.109], [8.018, 3.151, 1.885], [5.778, 3.118, 3.882], [2.412, 4.182, 5.825], [1.021, 7.883, 3.104], [3.65, 5.384, 2.882], [3.405, 9.606, 5.087], [4.5, 9.778, 8.659], [8.995, 0.693, 4.955], [2.868, 6.304, 8.724], [4.71, 3.536, 0.087], [6.264, 6.931, 8.872], [10.236, 2.938, 6.692], [5.788, 0.106, 1.92], [9.909, 5.067, 3.783], [8.417, 7.913, 2.133], [7.272, 2.006, 9.387], [10.18, 0.878, 9.239], [1.331, 5.042, 0.755], [8.328, 9.056, 7.85]]}}, "run_times": ["melt and quench on the learned potential PET-MAD-S 1.6 (with VASP's single points, to correct its pressure), 6 runs (96 to 101 atoms): 6,327 to 14,544 s each on 4 vCPUs (AMD EPYC).", "r²SCAN+rVV10 relaxation in VASP, 6 runs (96 to 101 atoms): 320 to 496 s each on 16 vCPUs (AMD EPYC, Intel Xeon).", "r²SCAN response to a field in VASP, 4 runs (98 to 101 atoms): 1,684 to 3,033 s each on 16 vCPUs (AMD EPYC).", "r²SCAN+rVV10 force constants in VASP, 4 runs (98 to 101 atoms): 504 to 937 s each on 16 vCPUs (AMD EPYC).", "r²SCAN+rVV10 elastic constants in VASP, 6 runs (96 to 101 atoms): 795 to 1,152 s each on 16 vCPUs (AMD EPYC).", "HSE06 levels in VASP, 4 runs (98 to 101 atoms): 266 to 439 s each on 16 vCPUs (AMD EPYC).", "r²SCAN optical spectrum in VASP, 4 runs (98 to 101 atoms): 682 to 1,261 s each on 16 vCPUs (AMD EPYC)."]}